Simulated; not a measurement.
{"formula": "ZnHfO3", "space_group": "R-3c", "property": "Seebeck coefficient against doping and temperature", "of": {"carriers": "electrons"}, "method": {"name": "Boltzmann equation at a constant relaxation time, on HSE06's bands with spin–orbit coupling, as our own script fitted them to its levels and r²SCAN's", "program": "The DFT code and BoltzTraP2 26.3.1", "known_error": "In our only tests with gaps over 1 eV in r²SCAN, on three oxides and TiCoSb, whose gaps reach 2.2 eV, it fell short of all 14 measured coefficients, typically by a third."}, "notes": ["BoltzTraP2 interpolated the bands from 110 k-points that symmetry leaves distinct, and misses further points near the edges by about 3 meV.", "Each mass is that of one parabolic band with as many electrons and the same conductivity or Seebeck coefficient.", "The values without an axis are for grains of all orientations side by side.", "While one sign of carrier conducts, the coefficient depends on how the relaxation time changes with energy, and not on its length. The second set of values has scattering in proportion to the density of states, which in doped crystals missed measurements by more, nearly always falling short, and sometimes had the wrong sign.", "The highest power factor is sought among the dopings of 10¹⁷ to 10²¹ per cm³ that give the coefficient the carriers' own sign, and leave the Fermi level within 0.5 eV of the gap.", "Doping only moves the Fermi level in the static crystal's bands, which is crude at 10²¹ per cm³. Phonon drag and polarons are left out, and whether the crystal can be so doped or so heated isn't calculated.", "The remaining notes are on the crystal's structure and ground state.", "The gap in r²SCAN is typically 20 to 30% too narrow, by our tests."], "caution": "Some of these results are doubtful; see the notes after them.", "structure": {"cell": {"a": 5.321, "c": 14.444}, "sites": [["Zn", "6a", 0, 0, 0.25], ["Hf", "6b", 0, 0, 0], ["O", "18e", 0.3599, 0, 0.25]], "relaxed_in": "r²SCAN", "starting_structure": "a calculated one from the Open Quantum Materials Database"}, "values": {"net_doping_per_cm3": [1e+18, 1e+19, 1e+20, 1e+21], "seebeck_coefficient_microvolt_per_K": {"300 K": [-378, -190, -58, null], "600 K": [-469, -274, -108, null], "900 K": [-523, -327, -148, null]}, "seebeck_coefficient_with_scattering_by_density_of_states_microvolt_per_K": {"300 K": [-327, -147, -34, null], "600 K": [-417, -225, -70, null], "900 K": [-469, -274, -101, null]}, "seebeck_coefficient_by_axis_microvolt_per_K": {"a": {"300 K": [-378, -190, -58, null], "600 K": [-469, -274, -108, null], "900 K": [-523, -327, -148, null]}, "c": {"300 K": [-377, -189, -57, null], "600 K": [-468, -274, -108, null], "900 K": [-523, -327, -148, null]}}, "conductivity_over_relaxation_time_1e18_per_ohm_m_s": {"300 K": [0.069, 0.68, 6.3, null], "600 K": [0.066, 0.65, 6.1, null], "900 K": [0.063, 0.63, 6.0, null]}, "conductivity_over_relaxation_time_by_axis_1e18_per_ohm_m_s": {"a": {"300 K": [0.078, 0.77, 7.1, null], "600 K": [0.075, 0.74, 7.0, null], "900 K": [0.071, 0.71, 6.8, null]}, "c": {"300 K": [0.051, 0.5, 4.6, null], "600 K": [0.048, 0.48, 4.5, null], "900 K": [0.046, 0.46, 4.4, null]}}, "fermi_level_above_the_conduction_band_bottom_eV": {"300 K": [-0.05, 0.02, 0.18, null], "600 K": [-0.15, -0.02, 0.17, null], "900 K": [-0.28, -0.09, 0.14, null]}, "conductivity_mass_in_electron_masses": {"300 K": [0.41, 0.41, 0.45, null], "600 K": [0.43, 0.43, 0.46, null], "900 K": [0.45, 0.45, 0.47, null]}, "seebeck_mass_in_electron_masses": {"300 K": [0.41, 0.41, 0.42, null], "600 K": [0.41, 0.41, 0.42, null], "900 K": [0.42, 0.42, 0.43, null]}, "highest_power_factor_over_relaxation_time_1e10_W_per_m_K2_s": {"300 K": 2.7, "600 K": 7.3, "900 K": 13}, "doping_at_that_power_factor_per_cm3": {"300 K": 2e+19, "600 K": 6e+19, "900 K": 1e+20}, "seebeck_coefficient_at_that_power_factor_microvolt_per_K": {"300 K": -130, "600 K": -136, "900 K": -138}, "gap_of_these_bands_eV": 5.24}, "ground_state": {"method": "r²SCAN", "program": "dft", "energy_above_hull_meV_per_atom": 79, "magnetic_order": "none"}, "notes_on_the_results": {"notes": ["The bands are r²SCAN's, corrected by a fit to HSE06's own levels at 40 k-points. Near the edges the fit misses a point that is left out of it by about 6 meV, on average.", "The bands have a gap of 5.24 eV, against a gap of 4.11 eV in r²SCAN with spin–orbit coupling.", "Within 0.3 eV of their bottom, the conduction bands have minima at Γ (one valley).", "A null Seebeck coefficient at one doping is where the Fermi level would lie over 0.5 eV beyond the gap, which wasn't calculated."]}, "run_times": {"this_property": ["r²SCAN+SOC single point with band energies, 3 runs (10 atoms, 108 k-points): from 15 s (bands at 67 k-points) to 16 s (bands at 21 k-points) on 16 vCPUs (Intel Xeon), summing to 47 s.", "r²SCAN+SOC single point with band energies, 2 runs (10 atoms, 108 k-points): 11 s (bands at 10 k-points) and 19 s (bands at 6 k-points) on 4 vCPUs (Intel Xeon).", "Gaussian-process model of a hybrid's correction to the bands, 3 runs: 2 s each on 4 vCPUs (AMD EPYC), summing to 6 s.", "HSE06+SOC single point with band energies, 2 runs (10 atoms, 50 k-points, light settings): 98 s (bands at 12 k-points) and 2.6 min (bands at 18 k-points) on 16 vCPUs (Intel Xeon).", "BoltzTraP2, band interpolation and Boltzmann transport (10 atoms, 8 bands, 110 irreducible k-points): 9 s on 4 vCPUs (AMD EPYC).", "BoltzTraP2, band interpolation and search for valleys (10 atoms, 8 bands, 110 irreducible k-points): 4 s on 4 vCPUs (AMD EPYC).", "Together these used 84 vCPU-minutes."]}}